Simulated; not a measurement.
{"formula": "MnCl2·4H2O", "space_group": "P2_1/c", "property": "refractive index and optical absorption", "method": {"name": "r²SCAN+U+rVV10 by independent particles, moved to HSE06's gap, without excitons, local fields, phonons or spin–orbit coupling", "program": "dft", "known_error": "We have no test on magnets, and in our tests on 54 other crystals with direct gaps over 1.2 eV, it missed the refractive index measured below the gap by 3% on average."}, "notes": ["In a magnet one shift for all transitions is crude, and those within an ion's own shell, which colour many such crystals, are missing.", "The onsets share the error of HSE06's gap. We have no test on such salts of divalent manganese, and in our tests on ten ionic halides without moments, to which it gave 4 to 6 eV, HSE06 was 1.1 to 2.6 eV narrower than the measured band gap.", "The remaining notes are on the crystal's structure and ground state.", "In our tests on oxides of divalent Mn or Ni, the gap in r²SCAN with a U was mostly too narrow, by up to 1.8 eV.", "r²SCAN+U+rVV10 can choose the wrong magnetic order, or give one to a crystal that really has none."], "caution": "The crystal's structure or ground state is in some doubt; see the notes after the results.", "values": {"refractive_index_at_long_wavelengths": 1.61, "electronic_permittivity": 2.6, "refractive_index_at_589_nm": 1.63, "refractive_index_at_589_nm_by_polarisation": {"at 17° from a": 1.61, "along b": 1.62, "at 37° from c": 1.66}, "birefringence_at_long_wavelengths": 0.051, "birefringence_at_589_nm": 0.054, "abbe_number": 54, "onset_of_direct_absorption_at_1_per_μm_eV": 6.17, "onset_above_band_gap_eV": 0.81, "onset_of_direct_absorption_at_10_per_μm_eV": 6.98, "direct_absorption_at_589_nm_per_μm": 0, "efficiency_of_an_ideal_solar_cell_0.5_μm_thick_by_direct_absorption_percent": 0.0}, "measured": ["Measured: refractive index 1.575 (monoclinic, at 589 nm).", "Measured: refractive index 1.575 (monoclinic, at 589 nm, anisotropic crystal)."], "structure": {"cell": {"a": 6.049, "b": 9.28, "c": 11.684, "beta": 110.83}, "sites": [["Mn", "4e", 0.2494, 0.1683, 0.2375], ["O", "4e", 0.044, 0.6155, 0.1965], ["O", "4e", 0.1687, 0.5339, 0.6374], ["O", "4e", 0.4808, 0.729, 0.3395], ["O", "4e", 0.5023, 0.5291, 0.1292], ["H", "4e", 0.0141, 0.6493, 0.1126], ["H", "4e", 0.068, 0.512, 0.1913], ["H", "4e", 0.0118, 0.5736, 0.5965], ["H", "4e", 0.2785, 0.5801, 0.6049], ["H", "4e", 0.321, 0.6925, 0.2938], ["H", "4e", 0.3682, 0.5562, 0.0575], ["H", "4e", 0.4811, 0.1957, 0.0758], ["H", "4e", 0.5028, 0.0758, 0.6391], ["Cl", "4e", 0.0346, 0.6897, 0.9365], ["Cl", "4e", 0.3513, 0.1314, 0.8887]], "relaxed_in": "r²SCAN+U+rVV10 (U = 1.7 eV on Mn)", "starting_structure": "a measured one from the Crystallography Open Database"}, "ground_state": {"method": "r²SCAN+U+rVV10", "program": "dft", "energy_above_hull_meV_per_atom": 0, "magnetic_order": "antiferromagnetic", "kind_of_order_is_decided_in_this_method": false}, "notes_on_the_results": {"notes": ["Every transition is moved up by 0.97 eV, which makes the least direct gap 5.38 eV, as in HSE06. The band gap in HSE06 is 5.35 eV, and without phonons nothing is absorbed between the two.", "The transition across r²SCAN+U+rVV10's least direct gap, at Γ, is weak: its Kane energy 2|p|²/m is 0.12 eV, as a mean over polarisations. That is summed over the 2 transitions within about 0.03 eV of the lowest. The first transition at that point whose mean Kane energy is 1 eV or more lies 1.31 eV higher.", "Direct absorption that is under 1 per μm, but can still matter in a thick piece, begins at the least direct gap of 5.38 eV.", "Some polarisation reaches 1 per μm at 5.86 eV, and at 6.31 eV all of them do, a spread of 0.45 eV. The first polarisation lies at 34° from c and the last at 6° from a, 83° apart.", "Up to 12 eV, the mean ε₂, smoothed by 0.1 eV, has a peak of 3.2 at 10.7 eV.", "The remaining notes are on the crystal's structure and ground state.", "Its volume ends 6% smaller than in the measured structure from which it began. The calculation leaves out thermal and zero-point expansion.", "The magnetic order is undecided, since the lowest states are too close to rank with confidence.", "The gap depends on the order: in r²SCAN+U+rVV10 and on the same k-points, another state, with a net moment of 2.5 μB per formula unit, has a gap that is 0.19 eV narrower."]}, "run_times": {"this_property": ["HSE06 single point with band energies (60 atoms, 12 k-points, bands at 6 k-points, spin-polarised): 2.7 min on 16 vCPUs (Intel Xeon).", "r²SCAN+U+rVV10 single point with independent-particle optics (60 atoms, 60 k-points, 30-point k-mesh for the optics, 289 bands, k·p interpolation between the k-points, spin-polarised): 7.0 min on 16 vCPUs (Intel Xeon).", "r²SCAN+U+rVV10 single point with independent-particle optics (60 atoms, 60 k-points, 1 k-point for the optics, 112 empty bands, spin-polarised): 3.6 min on 16 vCPUs (Intel Xeon).", "Together these used 3.5 vCPU-hours."]}}